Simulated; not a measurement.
{"formula": "Er2RhSi3", "space_group": "P6_3/mmc", "property": "vacancy", "of": {"defect": "Er vacancy", "site": ["Er", "2b", 0, 0, 0.25], "charge": 0}, "method": {"name": "r²SCAN supercell, relaxed in a fixed cell", "program": "our DFT code", "known_error": "In 25 pure metals the vacancy's energy was 0.3 eV from the measured one on average and up to 1.1 eV off; no alloy or metallic compound was checked, and of magnetic compounds only two oxides, whose O vacancies were 0.3 and 0.9 eV too high."}, "notes": ["It is in a supercell of 72 atoms that repeats every 11.2 Å.", "The 4f electrons of Er are held in the core, so their moments are left out, and their number can't change beside a vacancy.", "In the compound the chemical potential of Er is at most its element's, and wherever it is lower, the vacancy costs less by as much.", "An element's sites are numbered in the order in which the structure lists them.", "The remaining notes are on the crystal's structure and ground state.", "Er is calculated as trivalent, with its 4f electrons held in the core, so their moment and levels are left out. Its PAW file is pslibrary's, regenerated with an added f projector that was set by agreement with VASP."], "structure": {"cell": {"a": 8.1, "c": 7.794}, "sites": [["Er", "2b", 0, 0, 0.25], ["Er", "6h", 0.4917, 0.9834, 0.25], ["Rh", "4f", "1/3", "2/3", 0.5321], ["Si", "12k", 0.167, 0.334, 0.5005]], "relaxed_in": "r²SCAN", "starting_structure": "a measured one from the Crystallography Open Database"}, "values": {"formation_energy_with_its_atom_put_in_its_element_eV": 4.55, "the_same_with_no_atom_moved_eV": 4.58, "element_as": "hcp Er (space group P6_3/mmc; taken without spin, though weak 5d moments would lower that metal by about 20 meV per atom in r²SCAN with 4f frozen)", "change_of_net_moment_without_4f_moments_muB": 0.0}, "ground_state": {"method": "r²SCAN", "program": "our DFT code", "energy_above_hull_meV_per_atom": 0, "magnetic_order_without_4f_moments": "none"}, "notes_on_the_results": {"notes": ["Of the sites that DFT relaxed, the cheapest is Er1.", "Relaxing moves the nearest atoms: 12 Si by 0.03 Å inwards.", "A learned potential (PET-OMat) gave DFT its first guesses, and found no other low minimum by pushing the atoms around this vacancy. Also relaxed: Er2, 0.22 eV higher (its largest move is Si's 0.09 Å). That comparison is only on the relaxation's coarser k-points."]}, "run_times": {"this_property": ["The learned potential PET-OMat, relaxations of a supercell with a vacancy (71 atoms, 2 defect positions): 48 s on 16 vCPUs (AMD EPYC).", "Our DFT code, r²SCAN relaxation in a fixed cell, 3 runs (3×3×3 k-mesh): from 41 s (72 atoms, 4 steps) to 84 s (71 atoms, 5 steps) on 16 vCPUs (AMD EPYC), summing to 2.9 min.", "Our DFT code, r²SCAN single point, 8 runs: from 20 s (24 atoms, 375 k-points) to 1.9 min (71 atoms, 3×3×3 k-mesh, spin-polarised) on 16 vCPUs, summing to 9.6 min.", "Our DFT code, r²SCAN single point (24 atoms, 81 k-points): 19 s on 4 vCPUs (AMD EPYC).", "Together these used 3.5 vCPU-hours.", "Its runs, timed or not, include those on the perfect crystal, but not any shared ones behind its element's energy."]}}